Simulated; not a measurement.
{"material": "Fd-3m ZrMo₂(100) on R-3m As(0001)", "family": "joints between two conductors", "design": {"substrate": "As", "film": "ZrMo2", "fit": 1}, "method": "One abrupt interface between two stoichiometric slabs in vacuum, at 0 K, with the film strained to the substrate. Indices are on the axes of each space group's standard setting. Each crystal was relaxed beforehand in r²SCAN+rVV10 in VASP. The learned potential PET-MAD ranked its faces and endings, and with D3 chose the arrangement, and but for magnetic metals and some other magnets set the film's thinning and inner displacements and each slab's far face, which DFT holds as they are. r²SCAN+rVV10 in our DFT code (PAW, 480 eV, dipole correction) relaxed up to 6 Å on each side of the interface, and the same atoms of each slab alone, for up to three pairs of endings. The values are those of the pair with the highest work of separation less the cost of its two cuts, which is the potential's less what the bare slabs gain in DFT.", "check_against_measurements": {"summary": "The works were compared with published values for 30 pairs. The 6 pairs of solid elements, whose values rest on estimated surface energies, were 0.27 J/m² off (root mean square), but the 24 of a metal on a carbide, nitride or boride, mostly measured as liquid drops and then raised by 28% (the median by which the solid metals' calculated surface energies exceed their liquids' measured surface tensions), were 1.3 J/m² too high on average, and their differences hardly beat predicting none (1.15 against 1.26 J/m²). The work functions of 41 faces, nearly all of elements, were 0.31 eV off, and 0.11 eV too low on average. Works between other compounds, and the distance, are unchecked. About a fifth of the library was added after this comparison: most of its magnets, ordered alloys and semimetals, every crystal of over 24 atoms, and those with Pr, Nd or a noble gas.", "properties": {"work of separation": {"bar": "missed, with an error in a change of 1.18 J/m², against a bar of 0.45 and 1.44 for predicting no change", "least_change_taken_as_resolved": "1.45 J/m²"}, "contact potential": {"bar": "missed, with an error in a change of 0.41 eV, against a bar of 0.30 and 0.82 for predicting no change", "least_change_taken_as_resolved": "0.45 eV"}}}, "warnings": ["Nothing tests how far the two crystals would react in time, or whether this interface could be grown. Other faces, endings or oxygen contents can give very different values."], "caution": "Some of these results are doubtful; see the notes after them.", "substrate": {"formula": "As", "space_group": "R-3m", "lattice_lengths_A": [3.765, 3.765, 10.711], "face": "(0001)", "cells_in_the_ending": 1, "outer_planes_before_relaxing": "As, As at 1.3 Å", "bare_work_function_eV": 4.4}, "film": {"formula": "ZrMo2", "space_group": "Fd-3m", "lattice_lengths_A": [7.587, 7.587, 7.587], "face": "(100)", "cells_in_the_ending": 1, "outer_planes_before_relaxing": "Zr, Mo₂ at 0.9 Å, Zr at 1.9 Å, Mo₂ at 2.8 Å", "on_the_relaxed_bare_face": "each element's outermost atom lies at a depth of 0.0 Å for Zr and 0.7 Å for Mo", "note": "The lattice lengths are the unstrained crystal's, and the bare levels the strained film's.", "bare_work_function_eV": 3.49}, "fit": "5 cells of ZrMo₂(100) on 12 of As(0001), with [001] along [1-210], in 147.3 Å² and 201 atoms; the film is strained by +3.1% and −0.7% in the plane and −1.0% along its normal", "values": {"work_of_separation_J_per_m2": 3.28, "shortest_distance_across_A": 2.46, "contact_potential_eV": -0.9}, "standard_errors": {"contact_potential_eV": 0.21, "shortest_distance_across_A": 0.03}, "definitions": {"work_of_separation_J_per_m2": "The energy to part the interface into two relaxed slabs, with the film still strained.", "shortest_distance_across_A": "The shortest distance between an atom of the substrate and one of the film.", "contact_potential_eV": "The film's work function less the substrate's, on the bare faces that join.", "standard_errors": "Rough allowances for tied endings, a field in a slab, charge in r²SCAN's bands or a semimetal's gap on the k-mesh. They aren't statistical, and leave out the method's own error."}, "search": ["the learned potential PET-MAD, with D3's dispersion, relaxed 32 placings of 2 pairs of endings, and has a work of separation of 3.31 J/m² for this one", "As ends, before relaxing and in one cell of its face, in As, As at 1.3 Å", "ZrMo₂ ends, before relaxing and in one cell of its face, in Zr, Mo₂ at 0.9 Å, Zr at 1.9 Å, Mo₂ at 2.8 Å"], "other_endings": ["in the same DFT with ZrMo₂ ending in Mo₂, Zr at 0.9 Å, Mo₂ at 1.9 Å, Zr at 2.8 Å, which ranks 0.02 J/m² behind: contact potential −0.47 eV and work of separation 3.28 J/m², with a bare work function of 3.92 eV for ZrMo₂ and Mo–As nearest across (its joined cell's furthest atom, of As, moved 2.67 Å; less sure, for a rearranged joined cell and the start of a reaction or of mixing)", "another pair of endings ties with the first, in this ranking or in the potential's alone, so its values could have come first"], "bonding": "shortest distance across 2.46 Å (Mo–As, the film's atom first); contacts within 1.17 times their covalent radii and 0.7 Å of both atoms' shortest: Mo–As 17.0 per nm² at 2.46–3.13 Å, Zr–As 25.1 per nm² at 2.58–3.16 Å", "structure": {"cell_A": [[7.531, 0.0, 0.0], [-3.765, 19.565, 0.0], [0.0, 0.0, 40.32]], "symbols": "As As As As As As As As As As As As As As As As As As As As As As As As As As As As As As As As As As As As As As As As As As As As As As As As As As As As As As As As As As As As As As As As As As As As As As As As As As As As As As As As As As As As As As As As As As As As As As As As Mo Mo Zr Mo Mo Zr Mo Mo Zr Mo Mo Zr Mo Mo Zr Mo Mo Zr Mo Mo Zr Mo Mo Zr Mo Mo Zr Mo Mo Zr Mo Mo Zr Mo Mo Zr Mo Mo Zr Mo Mo Zr Mo Mo Zr Mo Mo Zr Mo Mo Zr Mo Mo Zr Mo Mo Zr Mo Mo Zr Mo Mo Zr Mo Mo Zr Mo Mo Zr Mo Mo Zr Mo Mo Zr Mo Mo Zr Mo Mo Zr Mo Mo Zr Mo Mo Zr Mo Mo Zr Mo Mo Zr Mo Mo Zr Mo Mo Zr Mo Mo Zr Mo Mo Zr", "substrate_atoms": 96, "positions_from_the_learned_potential_A": [[3.77, 0.0, 7.29], [1.89, 1.09, 8.58], [0.0, 2.17, 10.88], [3.77, 0.0, 12.16], [1.88, 1.09, 14.45], [-0.03, 2.14, 15.71], [3.77, 0.11, 18.36], [1.0, 1.99, 20.71], [0.0, 0.0, 7.29], [5.65, 1.09, 8.58], [3.77, 2.17, 10.88], [7.53, 0.0, 12.16], [5.65, 1.09, 14.45], [3.77, 2.19, 15.75], [0.22, 0.15, 17.95], [5.83, 1.23, 19.3], [5.65, 3.26, 7.29], [3.77, 4.35, 8.58], [1.88, 5.44, 10.88], [5.65, 3.26, 12.16], [3.77, 4.35, 14.45], [1.88, 5.43, 15.75], [5.65, 3.27, 17.9], [4.3, 4.31, 19.64], [3.77, 6.52, 7.29], [1.89, 7.61, 8.58], [0.0, 8.7, 10.88], [3.77, 6.52, 12.16], [1.88, 7.61, 14.45], [-0.0, 8.7, 15.75], [4.03, 6.48, 18.44], [1.79, 6.16, 20.2], [1.89, 9.79, 7.29], [0.0, 10.87, 8.58], [-1.88, 11.96, 10.88], [1.88, 9.78, 12.16], [-0.0, 10.87, 14.45], [-1.89, 11.95, 15.76], [2.28, 9.6, 18.58], [0.71, 9.36, 20.44], [1.89, 3.26, 7.29], [0.0, 4.35, 8.58], [5.65, 5.44, 10.88], [1.88, 3.26, 12.16], [-0.0, 4.35, 14.45], [5.65, 5.43, 15.69], [2.01, 1.9, 18.43], [0.13, 4.64, 18.41], [0.0, 6.52, 7.29], [5.65, 7.61, 8.58], [3.77, 8.7, 10.88], [-0.0, 6.52, 12.16], [5.65, 7.61, 14.45], [3.77, 8.69, 15.74], [-1.07, 6.82, 18.29], [6.06, 7.07, 20.69], [-1.88, 9.79, 7.29], [3.77, 10.87, 8.58], [1.88, 11.96, 10.88], [5.65, 9.78, 12.16], [3.77, 10.87, 14.45], [1.87, 11.97, 15.78], [5.36, 10.27, 19.79], [2.41, 11.19, 20.41], [3.77, 13.05, 7.29], [1.89, 14.13, 8.58], [0.0, 15.22, 10.88], [3.77, 13.04, 12.16], [1.88, 14.13, 14.45], [-0.0, 15.22, 15.76], [4.58, 13.29, 20.21], [1.46, 14.32, 19.62], [1.89, 16.31, 7.29], [0.0, 17.39, 8.58], [-1.88, 18.48, 10.88], [1.88, 16.3, 12.16], [-0.0, 17.39, 14.45], [-1.88, 18.48, 15.74], [1.78, 16.54, 18.61], [0.92, 17.53, 20.64], [0.0, 13.05, 7.29], [-1.88, 14.13, 8.58], [3.77, 15.22, 10.88], [-0.0, 13.04, 12.16], [-1.88, 14.13, 14.45], [3.75, 15.21, 15.75], [0.08, 12.89, 18.26], [-1.4, 15.22, 20.55], [-1.88, 16.31, 7.29], [3.77, 17.39, 8.58], [1.88, 18.48, 10.88], [-1.88, 16.3, 12.16], [3.77, 17.39, 14.45], [1.89, 18.48, 15.75], [-2.32, 16.25, 18.59], [-2.52, 18.32, 19.86], [2.48, 1.69, 33.03], [0.74, 18.98, 33.03], [7.25, 0.56, 32.24], [-1.22, 19.14, 31.38], [4.42, 1.54, 31.38], [1.6, 2.51, 30.4], [-1.23, 17.18, 29.52], [-3.1, 19.15, 29.52], [3.48, 0.56, 28.57], [2.54, 3.49, 27.63], [0.66, 1.54, 27.63], [-2.17, 18.16, 26.69], [2.56, 1.49, 25.78], [0.66, 19.13, 25.76], [7.25, 0.58, 24.84], [-1.23, 19.15, 23.89], [4.44, 1.5, 23.88], [1.66, 2.54, 23.17], [-1.23, 17.23, 22.1], [-3.23, 19.31, 22.08], [3.38, 0.46, 21.02], [2.48, 9.51, 33.03], [4.51, 7.24, 33.03], [-0.28, 8.39, 32.24], [2.55, 7.4, 31.38], [4.42, 9.37, 31.38], [1.6, 10.34, 30.4], [2.54, 5.44, 29.52], [0.67, 7.41, 29.52], [3.48, 8.38, 28.57], [2.54, 11.32, 27.63], [0.66, 9.36, 27.63], [1.6, 6.43, 26.69], [2.54, 9.37, 25.73], [4.41, 7.42, 25.77], [-0.29, 8.39, 24.82], [2.57, 7.39, 23.91], [4.41, 9.36, 23.86], [1.61, 10.34, 22.96], [2.7, 5.24, 22.29], [0.69, 7.42, 22.1], [3.52, 8.31, 20.79], [6.25, 5.6, 33.03], [0.74, 3.33, 33.03], [3.49, 4.48, 32.24], [6.31, 3.48, 31.38], [0.66, 5.46, 31.38], [5.37, 6.43, 30.4], [6.3, 1.53, 29.52], [4.43, 3.49, 29.52], [-0.28, 4.47, 28.57], [-1.22, 7.4, 27.63], [4.42, 5.45, 27.63], [5.37, 2.51, 26.69], [6.32, 5.45, 25.78], [0.65, 3.49, 25.8], [3.51, 4.43, 24.91], [6.31, 3.47, 23.92], [0.68, 5.43, 23.94], [5.33, 6.36, 23.11], [6.26, 1.55, 21.88], [4.44, 3.48, 21.98], [-0.31, 4.51, 21.13], [2.48, 17.34, 33.03], [4.51, 15.07, 33.03], [-0.28, 16.21, 32.24], [2.55, 15.22, 31.38], [-3.11, 17.2, 31.38], [1.6, 18.17, 30.4], [2.54, 13.27, 29.52], [0.67, 15.23, 29.52], [3.48, 16.21, 28.57], [2.54, 19.14, 27.63], [0.66, 17.19, 27.63], [1.6, 14.25, 26.69], [2.56, 17.18, 25.76], [4.42, 15.22, 25.74], [-0.28, 16.2, 24.81], [2.54, 15.23, 23.87], [-3.13, 17.2, 23.89], [1.67, 18.21, 23.06], [2.52, 13.32, 21.83], [0.64, 15.25, 21.98], [3.45, 16.21, 20.93], [-1.28, 13.43, 33.03], [0.74, 11.16, 33.03], [3.49, 12.3, 32.24], [-1.22, 11.31, 31.38], [0.66, 13.28, 31.38], [-2.16, 14.25, 30.4], [-1.23, 9.36, 29.52], [4.43, 11.32, 29.52], [-0.28, 12.3, 28.57], [-1.22, 15.23, 27.63], [4.42, 13.27, 27.63], [5.37, 10.34, 26.69], [-1.22, 13.27, 25.72], [0.65, 11.33, 25.71], [3.47, 12.3, 24.79], [-1.23, 11.32, 23.84], [0.65, 13.27, 23.82], [-2.21, 14.25, 22.98], [-1.26, 9.3, 22.01], [4.41, 11.35, 21.97], [-0.35, 12.27, 20.87]], "relaxed_positions_A": [[3.77, 0.0, 7.29], [1.89, 1.09, 8.58], [0.0, 2.17, 10.88], [3.77, 0.0, 12.16], [1.88, 1.09, 14.45], [-0.02, 2.17, 15.74], [3.74, 0.11, 18.44], [1.13, 2.02, 20.72], [0.0, 0.0, 7.29], [5.65, 1.09, 8.58], [3.77, 2.17, 10.88], [7.53, 0.0, 12.16], [5.65, 1.09, 14.45], [3.78, 2.19, 15.75], [0.21, 0.14, 17.95], [5.82, 1.26, 19.37], [5.65, 3.26, 7.29], [3.77, 4.35, 8.58], [1.88, 5.44, 10.88], [5.65, 3.26, 12.16], [3.77, 4.35, 14.45], [1.88, 5.44, 15.78], [5.57, 3.25, 17.94], [4.37, 4.36, 19.81], [3.77, 6.52, 7.29], [1.89, 7.61, 8.58], [0.0, 8.7, 10.88], [3.77, 6.52, 12.16], [1.88, 7.61, 14.45], [-0.0, 8.71, 15.76], [4.1, 6.51, 18.54], [1.76, 6.25, 20.14], [1.89, 9.79, 7.29], [0.0, 10.87, 8.58], [-1.88, 11.96, 10.88], [1.88, 9.78, 12.16], [0.0, 10.87, 14.45], [-1.89, 11.96, 15.76], [2.53, 9.52, 18.6], [0.74, 9.37, 20.4], [1.89, 3.26, 7.29], [0.0, 4.35, 8.58], [5.65, 5.44, 10.88], [1.88, 3.26, 12.16], [0.0, 4.35, 14.45], [5.64, 5.44, 15.72], [1.93, 1.88, 18.35], [0.1, 4.51, 18.45], [0.0, 6.52, 7.29], [5.65, 7.61, 8.58], [3.77, 8.7, 10.88], [0.0, 6.52, 12.16], [5.65, 7.61, 14.45], [3.78, 8.7, 15.74], [-0.92, 6.75, 18.35], [6.03, 7.09, 20.73], [-1.88, 9.79, 7.29], [3.77, 10.87, 8.58], [1.88, 11.96, 10.88], [5.65, 9.78, 12.16], [3.77, 10.87, 14.45], [1.87, 11.97, 15.8], [5.38, 10.34, 19.78], [2.45, 11.21, 20.41], [3.77, 13.05, 7.29], [1.89, 14.13, 8.58], [0.0, 15.22, 10.88], [3.77, 13.04, 12.16], [1.88, 14.13, 14.45], [-0.0, 15.22, 15.78], [4.6, 13.41, 20.27], [1.58, 14.25, 19.6], [1.89, 16.31, 7.29], [0.0, 17.39, 8.58], [-1.88, 18.48, 10.88], [1.88, 16.3, 12.16], [0.0, 17.39, 14.45], [-1.89, 18.49, 15.74], [1.86, 16.5, 18.62], [1.05, 17.56, 20.63], [0.0, 13.05, 7.29], [-1.88, 14.13, 8.58], [3.77, 15.22, 10.88], [0.0, 13.04, 12.16], [-1.88, 14.13, 14.45], [3.75, 15.22, 15.75], [-0.0, 12.83, 18.33], [-1.29, 15.25, 20.52], [-1.88, 16.31, 7.29], [3.77, 17.39, 8.58], [1.88, 18.48, 10.88], [-1.88, 16.3, 12.16], [3.77, 17.39, 14.45], [1.88, 18.48, 15.75], [-2.32, 16.23, 18.58], [-2.41, 18.3, 19.82], [2.55, 1.69, 33.07], [0.81, 18.99, 33.07], [7.32, 0.56, 32.28], [-1.15, 19.14, 31.42], [4.49, 1.55, 31.42], [1.67, 2.52, 30.43], [-1.16, 17.19, 29.56], [-3.03, 19.15, 29.55], [3.55, 0.56, 28.6], [2.61, 3.49, 27.66], [0.72, 1.54, 27.66], [-2.1, 18.17, 26.72], [2.63, 1.52, 25.82], [0.75, 19.14, 25.81], [7.33, 0.57, 24.87], [-1.16, 19.16, 23.95], [4.51, 1.53, 23.91], [1.69, 2.55, 23.18], [-1.14, 17.23, 22.14], [-3.13, 19.24, 22.02], [3.5, 0.47, 21.15], [2.55, 9.52, 33.07], [4.57, 7.25, 33.07], [-0.21, 8.39, 32.28], [2.61, 7.4, 31.42], [4.49, 9.37, 31.42], [1.67, 10.34, 30.43], [2.6, 5.45, 29.56], [0.73, 7.41, 29.55], [3.55, 8.39, 28.6], [2.61, 11.32, 27.66], [0.72, 9.36, 27.66], [1.66, 6.43, 26.72], [2.59, 9.39, 25.77], [4.47, 7.43, 25.82], [-0.24, 8.4, 24.84], [2.61, 7.42, 23.92], [4.47, 9.4, 23.91], [1.65, 10.35, 22.98], [2.68, 5.36, 22.25], [0.71, 7.44, 22.12], [3.55, 8.35, 20.9], [6.31, 5.6, 33.07], [0.81, 3.33, 33.07], [3.55, 4.48, 32.28], [6.38, 3.49, 31.42], [0.72, 5.46, 31.42], [5.43, 6.43, 30.43], [6.37, 1.53, 29.56], [4.5, 3.5, 29.55], [-0.22, 4.47, 28.6], [-1.16, 7.41, 27.66], [4.49, 5.45, 27.66], [5.43, 2.51, 26.72], [6.38, 5.45, 25.83], [0.7, 3.49, 25.83], [3.56, 4.46, 24.94], [6.36, 3.45, 23.93], [0.71, 5.44, 23.97], [5.38, 6.39, 23.17], [6.41, 1.46, 21.93], [4.42, 3.51, 22.13], [-0.29, 4.51, 21.21], [2.55, 17.34, 33.07], [4.57, 15.07, 33.07], [-0.21, 16.22, 32.28], [2.61, 15.23, 31.42], [-3.05, 17.2, 31.42], [1.67, 18.17, 30.43], [2.6, 13.27, 29.56], [0.73, 15.24, 29.55], [3.55, 16.21, 28.6], [2.61, 19.15, 27.66], [0.72, 17.19, 27.66], [1.66, 14.25, 26.72], [2.62, 17.18, 25.8], [4.49, 15.22, 25.78], [-0.21, 16.21, 24.84], [2.6, 15.23, 23.91], [-3.04, 17.19, 23.92], [1.74, 18.2, 23.1], [2.55, 13.34, 21.92], [0.74, 15.28, 21.99], [3.54, 16.22, 20.97], [-1.22, 13.43, 33.07], [0.81, 11.16, 33.07], [3.55, 12.3, 32.28], [-1.15, 11.31, 31.42], [0.72, 13.29, 31.42], [-2.1, 14.26, 30.43], [-1.16, 9.36, 29.56], [4.5, 11.32, 29.55], [-0.22, 12.3, 28.6], [-1.16, 15.23, 27.66], [4.49, 13.28, 27.66], [5.43, 10.34, 26.72], [-1.17, 13.29, 25.76], [0.72, 11.32, 25.76], [3.53, 12.31, 24.81], [-1.17, 11.33, 23.89], [0.71, 13.29, 23.89], [-2.14, 14.28, 23.0], [-1.24, 9.35, 22.03], [4.46, 11.39, 21.97], [-0.31, 12.31, 20.92]], "largest_force_eV_per_A": 0.085}, "notes_on_the_results": {"warnings": ["As has few states at its Fermi level, which its faces, strain or doping can therefore move, and it's calculated without spin–orbit coupling.", "The joined cell has rearranged, moving an atom of As in As by 2.4 Å, and another search could end elsewhere."]}, "run_times": ["structure search with the learned potential PET-MAD and D3 (201 atoms): 511 s on 16 vCPUs (Intel Xeon).", "r²SCAN+rVV10 relaxation of a slab in our DFT code, 7 runs (96 to 201 atoms): 296 to 3,497 s each on 16 vCPUs (Intel Xeon).", "r²SCAN+rVV10 single point of a slab in our DFT code, 2 runs (201 atoms): 292 to 307 s each on 60 vCPUs (Intel Xeon).", "r²SCAN+rVV10 single point of a slab in our DFT code, 3 runs (96 to 105 atoms): 295 to 408 s each on 16 vCPUs (Intel Xeon)."]}